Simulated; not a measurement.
{"formula": "BaV2TeO8", "space_group": "C2/m", "property": "orbital make-up of the electronic states", "method": {"name": "r²SCAN, with Löwdin's projections of the states", "program": "our DFT code", "known_error": "In our tests on 61 crystals, our DFT code and VASP agreed within 0.05 eV on a centre and 1 point on a share nine times in ten, but another choice of orbitals often changes a share by 10 to 60% of itself, and typically moves a centre by 0.1 eV, or by 0.3 for an early metal's d and 0.7 for a metal's p."}, "notes": ["Our DFT code projects the states on free atoms' orbitals, made orthogonal by Löwdin's method, and our own script averages over energy, so counts and shares are approximate.", "A shell's centre is the mean energy of the middle 80% of its filled states, over all its element's atoms, and its marks are the means around their 10% and 90% points. Its count includes its share of the bonds, so a formally empty shell has one too.", "What a shell has below the lowest energy that is counted, as in the 2s bands of N, O and F, is left out, so its count can be short.", "Energies are from the valence-band top, and states are counted down to −12 eV, or −17 for Ba 5p and Te 5s. A shell may have gaps between its marks, so its centre is a mean and needn't be a level. Weight in a distant band can pull a mark far out, and the centre too.", "The shares of the highest filled and the lowest empty state are means over any states that are degenerate with them. Those within 0.3 eV can differ, since a flatter band nearby can outweigh that state.", "The rest of the states lies in shells that aren't named, such as most elements' outer s, or in no orbital, as between the atoms. Most metals' empty p shells aren't projected on, so their neighbours' counts and shares take in part of that weight.", "The empty d shell of Ba is projected on for the shares, and not for the counts.", "The d shell of Ba is wide enough to take in part of the neighbours' states, so its weight in the filled states can be too high.", "These states are calculated without spin–orbit coupling, which would split Ba 5p and Te 5p.", "The remaining notes are on the crystal's structure and ground state.", "The gap in r²SCAN is typically 20 to 30% too narrow, by our tests."], "caution": "The crystal's structure or ground state is in some doubt; see the notes after the results.", "values": {"filled_shells": {"Ba 5p": {"electrons_per_atom": 5.9, "centre_eV": -11.67, "lower_mark_eV": -11.8, "upper_mark_eV": -11.0}, "V 3d": {"electrons_per_atom": 3.0, "centre_eV": -4.24, "lower_mark_eV": -5.9, "upper_mark_eV": -2.6}, "Te 5s": {"electrons_per_atom": 1.6, "centre_eV": -8.29, "lower_mark_eV": -11.4, "upper_mark_eV": -0.2}, "Te 5p": {"electrons_per_atom": 1.5, "centre_eV": -6.33, "lower_mark_eV": -6.6, "upper_mark_eV": -4.6}, "O 2p": {"electrons_per_atom": 4.9, "centre_eV": -3.45, "lower_mark_eV": -5.7, "upper_mark_eV": -2.0}}, "shares_within_0.3_eV_of_the_valence_band_top_percent": {"O 2p": 60, "Te 5s": 22, "V 3d": 10, "the rest": 8}, "shares_within_0.3_eV_of_the_conduction_band_bottom_percent": {"V 3d": 62, "Te 5p": 18, "O 2p": 15, "the rest": 5}, "shares_of_the_highest_filled_state_percent": {"O 2p": 64, "Te 5s": 21, "V 3d": 5, "the rest": 10}, "shares_of_the_lowest_empty_state_percent": {"V 3d": 64, "Te 5p": 19, "O 2p": 12, "the rest": 5}}, "structure": {"cell": {"a": 8.724, "b": 5.764, "c": 7.901, "beta": 93.76}, "sites": [["Ba", "2a", 0, 0, 0], ["V", "4i", 0.3766, 0, 0.7177], ["Te", "2c", 0, 0, 0.5], ["O", "4i", 0.2395, 0, 0.553], ["O", "4i", 0.3037, 0, 0.9058], ["O", "8j", 0.0133, 0.2479, 0.2973]], "relaxed_in": "r²SCAN", "starting_structure": "a calculated one from the Alexandria database"}, "ground_state": {"method": "r²SCAN", "program": "our DFT code", "energy_above_hull_meV_per_atom": 63, "magnetic_order": "none"}, "notes_on_the_results": {"notes": ["The highest energy at which Ba 5p holds most of the states is −11.54 eV, and the next band begins 0.30 eV above that.", "The remaining notes are on the crystal's structure and ground state.", "Another structure of this formula, a measured one (COD 2014795) in space group P2_1/c, lies 60 meV per atom below the crystal."]}, "run_times": {"this_property": ["Our DFT code, r²SCAN single point with density of states, 2 runs (12 atoms, 100 k-points, 1,008-point k-mesh for the density of states): 24 to 27 s each on 16 vCPUs (AMD EPYC).", "Of these, the runs added for the analysis of the shells (methods run: r²SCAN) used 7.2 vCPU-minutes.", "Of these, the runs added for the analysis of the band edges (methods run: r²SCAN) used 6.4 vCPU-minutes.", "A calculation may also rest on runs that weren't added for it."]}}